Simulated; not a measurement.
{"material": "amorphous SiO₂/largely crystalline HfO₂ with an oxide layer of 75% Sn and 25% Mg", "family": "dipole layers between amorphous silica and largely crystalline hafnia", "design": {"dopant": "Sn", "codopant": "Mg", "share": 25}, "added_cations_1e14_per_cm2": {"Mg": 1.81, "Sn": 5.44}, "method": "Learned potentials made this structure. NEP89 quenched the two films, and PET-MAD relaxed them, and then, with every mass set to 25 u, melted the middle of the stack at 5000 K, held it at 3200 K for 4.5 ps, cooled it to 1400 K in 9 ps and then to 100 K, and relaxed it. r²SCAN at 500 eV (PAW, Γ point, dipole correction) then relaxed it for up to 12 steps, towards 0.12 eV/Å. Atoms tagged 0 stayed where the potentials put them, and those tagged 2 moved as one body. The undoped stacks' and crystalline oxides' values were calculated beforehand in the DFT code, with the same PAW files. A threshold shift is the vacuum step of a blank, which is the same stack with a layer of HfO₂, less this stack's.", "check_against_measurements": "This method missed its check: for six elements, differences between mean shifts were 0.32 V off, where 0.25 was allowed and predicting no change gives 0.44. That supports a large change's direction, and not its size. The other quantities are unchecked. No measured shift was compared for Sn.", "limits": "There is no silicon channel, gate metal or fixed charge, and the layer was put at the interface by hand. The potentials have no explicit long-range electrostatics. PET-MAD's energies favour large dipoles more than r²SCAN's do, so it probably exaggerates differences between layers. The slab's free faces can set its gap. The melt's height is fixed by an assumed volume for each oxide, which the added thickness mostly repeats.", "note": "This is one small glass. Its step scatters from glass to glass by 0.6 to 1.2 V, depending on the layer, so only the mean of many is a prediction. A state's shares are as the DFT code divides it among the atoms, and another division would give other shares.", "zero_of_the_shifts": "The blank only adds HfO₂ to HfO₂, which should shift nothing, yet its vacuum step lies 0.26 ± 0.05 V from that of the stack with no layer, for an unknown cause. So the zero of these shifts is unsure by about that much, and those from the blank were mostly more negative than the measured ones. This layer's mean shift is negative from the blank and positive from the stack with no layer, so the calculation doesn't show which way it moves a threshold.", "threshold_shift_of_all_cells_V": {"mean": -0.098, "standard_error": 0.077, "cells": 116, "mean_from_the_stack_with_no_layer": 0.179}, "r2SCAN": {"vacuum_step_hafnia_less_silica_eV": -2.289, "slab_gap_eV": 3.042, "highest_filled_state_shares": {"O": 0.95, "Si": 0.03, "Hf": 0.0, "Sn": 0.01, "Mg": 0.01}, "lowest_empty_state_shares": {"O": 0.59, "Si": 0.01, "Hf": 0.07, "Sn": 0.31, "Mg": 0.02}, "threshold_shift_V": 0.645, "largest_force_left_eV_per_angstrom": 0.107, "dopants": {"Mg": {"effective_coordination_number": 4.0, "oxygen_bond_angstrom": 2.048, "share_of_its_oxygens_on_Si": 0.56, "share_of_its_oxygens_on_Hf": 0.56}, "Sn": {"effective_coordination_number": 4.73, "oxygen_bond_angstrom": 2.006, "share_of_its_oxygens_on_Si": 0.22, "share_of_its_oxygens_on_Hf": 0.74}}, "Si_O_Si_bridges": 43, "oxygens_on_one_Si": 10, "O_O_bonds": 0}, "structure_from_the_learned_potentials": {"cell_angstrom": [10.5, 10.5, 29.0], "elements": "O Si Si O O Si Si O O Si O O Si O O O O O Si O O O O O O O O O Si O O Si O O O Si Si O O O Si O O O Si O O Si O O Si Si Si O Si O O O O Si O O Si Si Si O Si Si O O O O O O Hf O Hf Hf O O O O Hf Hf O Hf O O O O O O Hf Hf O O Hf Hf O O Hf O O Hf Hf O O O O Hf Hf O O Hf O O Hf O O O O O Hf O O Hf O Hf O Hf O O O O Hf O O O Hf O O O O Hf O Sn Sn Sn O O O O Sn O O Sn O O O Mg O O Mg O Sn O", "tags": "0111010000010110100011110101010100000000111101111010001110010101110110011122112221212211122212112211221222211112112111221212121112222212112211211111111111111111111111", "positions_angstrom": [[0.079, 10.281, 7.65], [8.48, 2.645, 11.4], [7.161, 6.515, 9.668], [1.018, 3.444, 9.779], [1.404, 2.57, 7.447], [7.054, 3.738, 8.945], [5.028, 10.358, 7.015], [2.867, 2.865, 5.336], [10.083, 4.404, 7.67], [9.795, 4.608, 6.059], [2.537, 8.238, 8.419], [8.282, 3.225, 9.88], [1.362, 2.436, 5.825], [8.611, 6.86, 10.252], [4.647, 0.1, 12.82], [9.0, 10.304, 5.491], [9.802, 5.527, 12.251], [5.268, 10.115, 8.594], [1.043, 3.939, 8.246], [8.203, 4.44, 5.708], [8.177, 9.625, 9.427], [6.211, 5.989, 10.87], [10.083, 2.528, 11.731], [0.855, 9.285, 9.977], [4.459, 1.349, 6.711], [1.815, 1.119, 10.845], [0.972, 0.906, 5.435], [3.239, 9.264, 11.108], [0.024, 10.211, 6.013], [10.02, 9.822, 17.82], [4.045, 9.175, 6.482], [5.08, 4.81, 10.726], [6.815, 3.069, 7.491], [0.403, 8.743, 5.492], [2.076, 5.134, 7.852], [9.358, 0.05, 8.703], [3.682, 5.298, 8.074], [0.218, 3.483, 5.298], [10.279, 6.094, 5.609], [7.656, 1.917, 5.372], [1.803, 10.013, 11.112], [9.887, 9.438, 14.528], [9.747, 8.108, 12.209], [4.659, 4.37, 12.191], [0.621, 7.326, 6.232], [3.943, 5.361, 9.676], [7.835, 3.576, 12.549], [4.624, 9.191, 11.982], [6.478, 7.806, 8.973], [2.228, 7.192, 6.021], [8.289, 9.418, 15.077], [4.264, 2.882, 6.183], [7.805, 0.562, 6.237], [8.265, 0.832, 7.782], [0.538, 2.065, 10.499], [5.756, 3.555, 9.907], [7.261, 5.317, 8.586], [6.435, 10.212, 6.232], [4.238, 3.925, 7.44], [0.252, 8.725, 13.309], [4.31, 6.599, 7.32], [0.716, 6.807, 10.293], [3.308, 7.849, 7.03], [9.868, 6.776, 11.254], [1.093, 7.898, 9.115], [10.01, 1.121, 9.689], [7.058, 3.302, 5.92], [6.518, 9.356, 9.448], [1.138, 9.864, 12.593], [5.545, 3.432, 5.303], [0.199, 7.421, 7.816], [7.745, 1.197, 11.505], [9.914, 7.319, 19.696], [7.315, 5.753, 17.619], [4.145, 3.817, 22.176], [0.264, 3.82, 23.65], [5.925, 9.044, 19.574], [10.333, 3.492, 16.405], [5.561, 5.572, 21.693], [3.031, 5.566, 21.888], [2.705, 0.315, 23.699], [9.578, 3.863, 20.128], [6.809, 2.066, 23.276], [3.405, 7.306, 18.155], [8.282, 5.567, 21.888], [6.81, 9.065, 23.276], [1.582, 3.57, 19.567], [9.512, 0.381, 20.044], [7.081, 7.302, 19.663], [7.954, 7.315, 23.7], [5.514, 3.82, 23.648], [5.558, 2.07, 21.691], [0.19, 2.14, 19.63], [1.56, 9.064, 23.278], [2.164, 5.931, 19.002], [6.864, 0.412, 19.735], [1.56, 5.566, 23.279], [4.147, 7.317, 22.177], [10.256, 4.988, 17.699], [4.583, 9.092, 17.982], [1.56, 2.066, 23.276], [0.264, 0.319, 23.65], [10.493, 5.0, 14.891], [9.397, 3.817, 22.176], [9.396, 7.318, 22.176], [0.263, 7.321, 23.652], [0.309, 2.07, 21.693], [1.994, 3.581, 16.789], [1.525, 0.625, 19.425], [8.384, 7.399, 17.699], [5.956, 5.656, 19.588], [3.032, 9.066, 21.888], [8.402, 0.199, 16.037], [6.974, 3.818, 17.012], [7.955, 0.315, 23.699], [4.367, 3.797, 20.092], [8.232, 0.471, 18.133], [6.708, 3.813, 19.176], [2.705, 7.313, 23.701], [3.031, 2.068, 21.887], [7.403, 9.124, 18.065], [8.282, 9.067, 21.888], [5.386, 3.78, 13.982], [2.706, 3.816, 23.702], [2.703, 6.803, 16.37], [9.396, 0.317, 22.175], [2.314, 0.327, 16.532], [5.636, 2.055, 19.48], [4.367, 0.251, 20.031], [4.145, 0.317, 22.175], [5.513, 0.321, 23.649], [0.311, 5.571, 21.694], [8.282, 2.068, 21.886], [5.513, 7.32, 23.652], [0.351, 9.269, 19.489], [0.31, 9.07, 21.692], [7.776, 7.986, 15.662], [1.18, 7.621, 13.993], [6.81, 5.566, 23.278], [5.56, 9.07, 21.693], [4.508, 7.358, 20.027], [3.58, 2.895, 14.226], [7.956, 3.816, 23.701], [3.166, 4.056, 18.45], [4.926, 7.94, 12.892], [0.927, 6.607, 15.65], [6.51, 0.647, 12.893], [0.321, 5.401, 19.559], [0.569, 1.913, 15.27], [4.573, 5.567, 18.116], [7.297, 9.533, 13.788], [2.106, 8.769, 18.723], [2.546, 2.067, 15.568], [6.88, 5.574, 14.072], [5.977, 9.478, 10.989], [3.172, 0.109, 18.376], [9.711, 2.087, 17.822], [8.444, 3.687, 15.611], [5.393, 4.049, 15.986], [6.419, 7.498, 14.005], [6.307, 2.092, 14.154], [3.983, 2.072, 18.143], [0.115, 0.157, 16.108], [10.137, 7.471, 16.784], [8.71, 4.851, 13.787], [6.791, 1.867, 17.664]]}, "structure_after_r2SCAN": {"cell_angstrom": [10.5, 10.5, 29.0], "elements": "O Si Si O O Si Si O O Si O O Si O O O O O Si O O O O O O O O O Si O O Si O O O Si Si O O O Si O O O Si O O Si O O Si Si Si O Si O O O O Si O O Si Si Si O Si Si O O O O O O Hf O Hf Hf O O O O Hf Hf O Hf O O O O O O Hf Hf O O Hf Hf O O Hf O O Hf Hf O O O O Hf Hf O O Hf O O Hf O O O O O Hf O O Hf O Hf O Hf O O O O Hf O O O Hf O O O O Hf O Sn Sn Sn O O O O Sn O O Sn O O O Mg O O Mg O Sn O", "tags": "0111010000010110100011110101010100000000111101111010001110010101110110011122112221212211122212112211221222211112112111221212121112222212112211211111111111111111111111", "positions_angstrom": [[0.079, 10.281, 7.65], [8.438, 2.71, 11.339], [7.209, 6.572, 9.568], [1.004, 3.455, 9.784], [1.404, 2.57, 7.447], [7.078, 3.793, 8.907], [5.028, 10.358, 7.015], [2.867, 2.865, 5.336], [10.083, 4.404, 7.67], [9.795, 4.608, 6.059], [2.537, 8.238, 8.419], [8.328, 3.32, 9.831], [1.362, 2.436, 5.825], [8.673, 6.925, 10.112], [4.582, 0.175, 12.717], [9.0, 10.304, 5.491], [9.771, 5.464, 12.055], [5.268, 10.115, 8.594], [1.043, 3.939, 8.246], [8.203, 4.44, 5.708], [8.18, 9.648, 9.449], [6.276, 6.07, 10.796], [10.026, 2.538, 11.727], [0.819, 9.299, 9.948], [4.459, 1.349, 6.711], [1.779, 1.136, 10.861], [0.972, 0.906, 5.435], [3.217, 9.284, 11.034], [0.024, 10.211, 6.013], [9.952, 10.004, 17.655], [4.045, 9.175, 6.482], [5.13, 4.904, 10.681], [6.815, 3.069, 7.491], [0.403, 8.743, 5.492], [2.076, 5.134, 7.852], [9.358, 0.05, 8.703], [3.682, 5.298, 8.074], [0.218, 3.483, 5.298], [10.279, 6.094, 5.609], [7.656, 1.917, 5.372], [1.78, 10.022, 11.073], [9.839, 9.525, 14.404], [9.732, 8.047, 12.187], [4.708, 4.513, 12.154], [0.621, 7.326, 6.232], [3.956, 5.406, 9.666], [7.769, 3.625, 12.505], [4.587, 9.232, 11.924], [6.506, 7.851, 8.888], [2.228, 7.192, 6.021], [8.249, 9.601, 14.93], [4.264, 2.882, 6.183], [7.805, 0.562, 6.237], [8.265, 0.832, 7.782], [0.506, 2.083, 10.502], [5.801, 3.628, 9.898], [7.269, 5.36, 8.502], [6.435, 10.212, 6.232], [4.238, 3.925, 7.44], [0.23, 8.711, 13.267], [4.31, 6.599, 7.32], [0.774, 6.816, 10.274], [3.308, 7.849, 7.03], [9.888, 6.776, 11.154], [1.097, 7.911, 9.096], [9.991, 1.142, 9.682], [7.058, 3.302, 5.92], [6.525, 9.377, 9.429], [1.136, 9.83, 12.553], [5.545, 3.432, 5.303], [0.199, 7.421, 7.816], [7.628, 1.303, 11.367], [9.899, 7.565, 19.504], [7.379, 5.987, 17.528], [4.119, 4.107, 21.978], [0.237, 4.11, 23.452], [5.889, 9.335, 19.393], [10.404, 3.572, 16.171], [5.534, 5.862, 21.495], [3.004, 5.856, 21.69], [2.678, 0.605, 23.501], [9.591, 4.171, 19.894], [6.782, 2.356, 23.078], [3.394, 7.552, 17.994], [8.256, 5.857, 21.69], [6.783, 9.355, 23.078], [1.6, 3.789, 19.294], [9.501, 0.657, 19.85], [7.063, 7.604, 19.501], [7.928, 7.605, 23.502], [5.488, 4.11, 23.45], [5.531, 2.36, 21.493], [0.198, 2.403, 19.443], [1.534, 9.354, 23.08], [2.207, 6.183, 18.927], [6.844, 0.694, 19.58], [1.533, 5.856, 23.081], [4.12, 7.607, 21.979], [10.551, 5.214, 17.375], [4.552, 9.353, 17.793], [1.533, 2.356, 23.078], [0.237, 0.609, 23.452], [10.512, 5.071, 14.688], [9.37, 4.107, 21.978], [9.369, 7.608, 21.978], [0.236, 7.611, 23.454], [0.282, 2.36, 21.495], [2.062, 3.685, 16.531], [1.505, 0.873, 19.205], [8.33, 7.709, 17.57], [5.961, 5.928, 19.404], [3.006, 9.356, 21.69], [8.396, 0.405, 15.856], [7.026, 4.072, 16.88], [7.928, 0.605, 23.501], [4.34, 4.072, 19.874], [8.203, 0.733, 17.957], [6.717, 4.07, 19.05], [2.678, 7.603, 23.503], [3.005, 2.358, 21.689], [7.322, 9.431, 17.888], [8.255, 9.357, 21.69], [5.469, 3.877, 13.88], [2.679, 4.106, 23.504], [2.654, 6.847, 16.306], [9.369, 0.607, 21.977], [2.339, 0.468, 16.344], [5.621, 2.33, 19.298], [4.338, 0.517, 19.848], [4.118, 0.607, 21.977], [5.486, 0.611, 23.451], [0.284, 5.861, 21.496], [8.255, 2.358, 21.688], [5.486, 7.61, 23.454], [0.337, 9.526, 19.309], [0.283, 9.36, 21.494], [7.683, 8.211, 15.571], [1.123, 7.648, 14.037], [6.784, 5.856, 23.08], [5.534, 9.36, 21.495], [4.495, 7.639, 19.842], [3.632, 3.007, 14.016], [7.929, 4.106, 23.503], [3.178, 4.313, 18.195], [4.872, 8.012, 12.878], [0.841, 6.614, 15.689], [6.432, 0.742, 12.774], [0.338, 5.67, 19.33], [0.598, 2.001, 15.07], [4.604, 5.848, 17.927], [7.286, 9.662, 13.625], [2.074, 9.01, 18.541], [2.595, 2.161, 15.332], [6.949, 5.726, 13.982], [5.966, 9.48, 10.964], [3.166, 0.357, 18.188], [9.701, 2.336, 17.653], [8.471, 3.825, 15.487], [5.43, 4.243, 15.869], [6.43, 7.628, 13.902], [6.282, 2.132, 14.099], [3.988, 2.305, 17.954], [0.118, 0.237, 15.905], [10.055, 7.678, 16.643], [8.725, 4.939, 13.64], [6.788, 2.139, 17.51]]}, "run_times": ["melt and quench of 2 cells with the learned potential PET-MAD, 64 runs (166 atoms): 2,126 to 6,181 s each on 4 vCPUs (AMD EPYC, Intel Xeon).", "r²SCAN relaxation, 127 runs (166 atoms): 137 to 1,280 s each on 16 vCPUs (AMD EPYC, Intel Xeon).", "HSE06 single point, 4 runs (166 atoms): 487 to 764 s each on 16 vCPUs (AMD EPYC, Intel Xeon)."]}